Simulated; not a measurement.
{"formula": "RbCeCl4", "space_group": "Pnma", "property": "magnetic ground state among collinear orders", "method": {"name": "r²SCAN+U (U = 1 eV on Ce)", "program": "dft", "known_error": "On oxides and halides of Ce and uranium we have tested it on only two measured magnets, which are too few to give its error."}, "notes": ["The moments are spins alone, and a site's is that within a sphere whose radius is about 0.4 of its atom's shortest bond.", "In our tests on UO₂, CeO₂ and CeF₃, the gap in r²SCAN+U was about 1 to 3 eV too narrow (against the measured gaps in Chen and Kaltsoyannis, J. Phys. Chem. C 126, 11426, 2022; Lukens et al., Chemical Science, 2023; and Itoh et al., Journal of Luminescence, 2009)."], "caution": "Some of these results are doubtful; see the notes after them.", "values": {"magnetic_order": "ferromagnetic", "kind_of_order_is_decided_in_this_method": false, "net_moment_μB_per_formula_unit": 1.0, "magnetisation_T": 0.07, "site_moments_μB": {"Ce": 0.99}, "list_of_orders": [{"order": "spins opposed in all of the Ce–Ce pairs at 4.38 Å, half at 5.03 Å and none at 8.37 Å", "energy_meV_per_magnetic_atom": -0.1}, {"order": "spins opposed in all of the Ce–Ce pairs at 4.38 Å, half at 5.03 Å and all at 8.37 Å", "energy_meV_per_magnetic_atom": -0.1}, {"order": "spins opposed in all of the Ce–Ce pairs at 4.38 Å, half at 5.03 Å and half at 8.37 Å", "energy_meV_per_magnetic_atom": -0.1}, {"order": "spins opposed in none of the Ce–Ce pairs at 4.38 Å, none at 5.03 Å and all at 8.37 Å", "energy_meV_per_magnetic_atom": 0.0}, {"order": "parallel spins", "energy_meV_per_magnetic_atom": 0}]}, "structure": {"cell": {"a": 7.766, "b": 4.382, "c": 19.48}, "sites": [["Rb", "4c", 0.2218, 0.25, 0.2028], ["Ce", "4c", 0.25, 0.25, 0.9405], ["Cl", "4c", 0.0068, 0.25, 0.0613], ["Cl", "4c", 0.0919, 0.25, 0.8066], ["Cl", "4c", 0.1, 0.25, 0.3652], ["Cl", "4c", 0.142, 0.25, 0.538]], "relaxed_in": "r²SCAN+U (U = 1 eV on Ce)", "starting_structure": "a calculated one from the Alexandria database"}, "ground_state": {"method": "r²SCAN+U", "program": "dft", "energy_above_hull_meV_per_atom": 15}, "notes_on_the_results": {"notes": ["By their coarse meshes of k-points, the list's energies can be several meV off.", "The lowest orders that were compared lie within 1 meV per magnetic atom of each other, so in this method the crystal would order only below about 10 K, if at all, unless other pairs of spins couple more strongly.", "The magnetic order is undecided, since the lowest states are too close to rank with confidence. One of them has opposed spins and no net moment, and the values are for another.", "This is the lowest state found from 12 collinear starts. The list's distances and energies, per Ce, are from rougher runs with fewer k-points, on the structure relaxed from parallel spins. The differences below zero are too small for those runs to tell, and the lowest had no final run. In the rougher runs, an opposed order at −0.1 meV per Ce has a gap in r²SCAN+U that is 0.06 eV wider than parallel spins'. The list leaves out further states, from 0.0 up.", "The electrons with a U may settle in several states, and this is the lowest that a search found in this cell. The orbitals with a U have less symmetry than the starting structure, and the atoms were free to follow. The moment on Ce is the spin alone, without the orbital moment, which opposes the spin and is usually larger. A run that starts from free atoms' orbitals, with high parallel spins, ends instead in another insulating state. That lies 24 meV per atom above the lowest state that a search of the orbitals finds, with both on a starting guess that a learned potential had relaxed and DFT hadn't."]}}